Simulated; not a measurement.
{"formula": "Ba2RhN2", "space_group": "I4/mmm", "property": "surface energy and work function", "of": {"face": "(1 1 0)", "termination": "Ba2RhN2, with Ba2RhN2 at 2.93 Å beneath it as cut"}, "method": {"name": "r²SCAN on a slab", "program": "dft", "known_error": "In our r²SCAN tests on four faces of Fe and Ni, work functions were 0.25 to 1.0 eV too low, and Fe's mean surface energy matched measurement; other magnets' are untested."}, "notes": ["The slab was started in the crystal's magnetic order, and no other was tried at the face.", "The surface stress is rough: in our test on one face of a metal, it went from 0.8 to 1.9 N/m with the mesh and the thickness.", "The moments are sizes, for each element's outermost atoms, however deep those lie. Each is within a sphere whose radius is about 0.4 of its atom's shortest bond, so a change in that bond at the face changes the value by that alone.", "The cut breaks 10.4 Ba–N (2.93 Å) bonds per nm², for the two new faces together.", "The slab is bare and stoichiometric. A learned potential (PET-OMat) chose its cut and starting positions, from which r²SCAN relaxed it. A reconstruction may have been missed, and no other thickness was tried.", "The remaining notes are on the crystal's structure and ground state.", "r²SCAN can give a metal moments that are too large, or that the real one lacks, and can choose the wrong order."], "caution": "Some of these results are doubtful; see the notes after them.", "structure": {"cell": {"a": 4.138, "c": 13.09}, "sites": [["Ba", "4e", 0, 0, 0.3574], ["Rh", "2a", 0, 0, 0], ["N", "4e", 0, 0, 0.1409]], "relaxed_in": "r²SCAN", "starting_structure": "a guess, made by putting other elements into a structure that a learned potential had relaxed, and scaling its cell", "slab": {"atoms": 20, "thickness_A": 11.7, "surface_cell": {"a": 5.85, "b": 7.17, "gamma": 114.1}}}, "values": {"surface_energy_J_per_m2": 0.39, "work_function_eV": 2.79, "tensile_surface_stress_averaged_over_directions_N_per_m": 1.1, "outer_atoms_move_out_from_slab_middle_A": {"Ba": -0.11, "N": -0.2, "Rh": 0.12}, "moment_within_spheres_of_topmost_atoms_μB": {"Rh": 0.25}, "their_moment_within_spheres_in_the_crystal_μB": {"Rh": 0.39}}, "ground_state": {"method": "r²SCAN", "program": "dft", "energy_above_hull_meV_per_atom": 101, "magnetic_order": "ferromagnetic"}, "notes_on_the_results": {"notes": ["The atoms of so soft a crystal can stay where the learned potential left them, with forces under the limit, so the outer atoms' moves are unsure.", "The remaining notes are on the crystal's structure and ground state.", "A distortion to a lower symmetry strains the crystal by up to 0.4%, which is averaged out in the structure that is given.", "The ground state leaves out spin–orbit coupling, which is strong on Rh, and can change or remove the moments, and with them the order and any gap."]}, "run_times": {"this_property": ["The learned potential PET-OMat, first guess at the structure, which DFT may not use (5 atoms): 11 s on 4 vCPUs (AMD EPYC).", "The learned potential PET-OMat, screening and relaxations of candidate slabs, 3 runs (at most 96 atoms): from 22 s (1 face) to 1.9 min (13 faces) on 16 vCPUs (AMD EPYC), summing to 2.7 min.", "r²SCAN relaxation in a fixed cell, 3 runs (spin-polarised, cell with vacuum): from 24 s (10 atoms, 81 k-points, 5 steps) to 70 s (20 atoms, 49 k-points, 6 steps) on 16 vCPUs, summing to 2.0 min.", "r²SCAN single point, 6 runs (spin-polarised): from 22 s (10 atoms, 182 k-points, cell with vacuum) to 74 s (20 atoms, 100 k-points, cell with vacuum) on 16 vCPUs (Intel Xeon), summing to 4.8 min.", "Together these used 2.5 vCPU-hours.", "These runs were for 3 cuts of its faces together."]}}